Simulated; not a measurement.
{"formula": "Ba2Mg2B2TeO10", "space_group": "Cmce", "property": "refractive index and optical absorption", "method": {"name": "r²SCAN by independent particles, moved to HSE06's gap, without excitons, local fields, phonons or spin–orbit coupling", "program": "dft", "known_error": "In our tests on 54 crystals with direct gaps over 1.2 eV, it missed the refractive index measured below the gap by 3% on average, while Abbe numbers were about a quarter too high, and absorption near the edge was often only half the measured."}, "notes": ["If p, d or f levels of Te form a band edge, spin–orbit coupling mixes them, which can brighten a weak or forbidden transition, though not one that parity forbids, and can shrink the spread between polarisations.", "The remaining notes are on the crystal's structure and ground state.", "The gap in r²SCAN is typically 20 to 30% too narrow, by our tests."], "values": {"refractive_index_at_long_wavelengths": 1.78, "electronic_permittivity": 3.17, "refractive_index_at_589_nm": 1.8, "refractive_index_at_589_nm_by_polarisation": {"along a": 1.78, "along b": 1.81, "along c": 1.81}, "birefringence_at_long_wavelengths": 0.031, "birefringence_at_589_nm": 0.033, "abbe_number": 55, "onset_of_direct_absorption_at_1_per_μm_eV": 5.55, "onset_above_band_gap_eV": 0.41, "onset_of_direct_absorption_at_10_per_μm_eV": 6.12, "direct_absorption_at_589_nm_per_μm": 0, "efficiency_of_an_ideal_solar_cell_0.5_μm_thick_by_direct_absorption_percent": 0.0}, "structure": {"cell": {"a": 6.184, "b": 10.406, "c": 12.959}, "sites": [["Ba", "8f", 0, 0.1628, 0.435], ["Mg", "8e", 0.25, 0.4138, 0.25], ["B", "8f", 0, 0.1611, 0.1976], ["Te", "4a", 0, 0, 0], ["O", "8f", 0, 0.0495, 0.2525], ["O", "8f", 0, 0.1582, 0.0891], ["O", "8f", 0, 0.2209, 0.7427], ["O", "16g", 0.2203, 0.079, 0.9185]], "relaxed_in": "r²SCAN", "starting_structure": "a calculated one from the Open Quantum Materials Database"}, "ground_state": {"method": "r²SCAN", "program": "dft", "energy_above_hull_meV_per_atom": 0, "magnetic_order": "none"}, "notes_on_the_results": {"notes": ["Every transition is moved up by 1.14 eV, which makes the least direct gap 5.21 eV, as in HSE06. The band gap in HSE06 is 5.13 eV, and without phonons nothing is absorbed between the two.", "The transition across r²SCAN's least direct gap, at Γ, is forbidden or nearly so: its Kane energy 2|p|²/m is under 0.01 eV. The first transition at that point whose mean Kane energy is 1 eV or more lies 0.31 eV higher.", "Direct absorption that is under 1 per μm, but can still matter in a thick piece, begins at the least direct gap of 5.21 eV.", "Some polarisation reaches 1 per μm at 5.51 eV, and at 5.91 eV all of them do, a spread of 0.40 eV. By axis, it is first reached at 5.91 eV along a, 5.86 eV along b and 5.51 eV along c.", "Up to 12 eV, the mean ε₂, smoothed, has peaks of 1.5 at 6.6 eV and 4.9 at 10.0 eV.", "The onsets share the error of HSE06's gap. In our tests on crystals other than halides to which it gave 4 to 6 eV, HSE06 missed 14 measured band gaps by 0.4 eV on average, nearly always too narrow, and 28 edges of absorption by as much, either way."]}, "run_times": {"this_property": ["HSE06 single point with band energies (34 atoms, 18 k-points, bands at 4 k-points): 50 s on 16 vCPUs (AMD EPYC).", "r²SCAN single point with independent-particle optics, 2 runs (34 atoms, 48 k-points): 37 s (1 k-point for the optics, 76 empty bands) and 16 min (114 empty bands) on 4 vCPUs (AMD EPYC).", "Together these used 81 vCPU-minutes."]}}